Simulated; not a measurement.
{"formula": "C15H11ClO", "space_group": "P-1", "property": "band gap under pressure", "method": {"name": "r²SCAN+rVV10, from cells of slightly less and more volume with the shape and atoms relaxed, at 0 K", "program": "dft", "known_error": "In our tests of r²SCAN on nine mostly stiff crystals without moments, the gap's dE/d ln V was on average 1.0 eV from the measured one and its dE/dP 7 meV per GPa, though a soft crystal's error per GPa can be many times that."}, "notes": ["Its molecules, chains or layers are only weakly bound to one another, so the modulus, and any slope per GPa, is rough.", "The remaining notes are on the crystal's structure and ground state.", "In a crystal of molecules, the gap in r²SCAN+rVV10 was typically 35 to 45% narrower than by G₀W₀ in our tests."], "values": {"gap_slope_with_pressure_meV_per_GPa": -161, "gap_slope_with_log_volume_eV": 1.93, "least_direct_gap_slope_with_log_volume_eV": 1.92, "hydrostatic_bulk_modulus_GPa": 12.0}, "structure": {"cell": {"a": 5.787, "b": 7.421, "c": 12.98, "alpha": 81.84, "beta": 88.54, "gamma": 86.06}, "sites": [["C", "2i", 0.0079, 0.1529, 0.1687], ["C", "2i", 0.0125, 0.7837, 0.5496], ["C", "2i", 0.0723, 0.8029, 0.736], ["C", "2i", 0.0773, 0.1674, 0.3485], ["C", "2i", 0.0948, 0.2802, 0.6219], ["C", "2i", 0.1576, 0.2608, 0.5232], ["C", "2i", 0.1662, 0.3099, 0.8046], ["C", "2i", 0.2316, 0.0776, 0.1555], ["C", "2i", 0.241, 0.3331, 0.7], ["C", "2i", 0.3028, 0.0923, 0.3364], ["C", "2i", 0.3019, 0.3574, 0.8818], ["C", "2i", 0.3773, 0.0463, 0.2404], ["C", "2i", 0.411, 0.5435, 0.2479], ["C", "2i", 0.4556, 0.4071, 0.675], ["C", "2i", 0.4868, 0.5681, 0.1444], ["H", "2i", 0.001, 0.2523, 0.8248], ["H", "2i", 0.0821, 0.7483, 0.3541], ["H", "2i", 0.2464, 0.7437, 0.7262], ["H", "2i", 0.2405, 0.3388, 0.9619], ["H", "2i", 0.2474, 0.4839, 0.2679], ["H", "2i", 0.2899, 0.0438, 0.0803], ["H", "2i", 0.3344, 0.2772, 0.4955], ["H", "2i", 0.3817, 0.5271, 0.0848], ["H", "2i", 0.4201, 0.0678, 0.4014], ["H", "2i", 0.4494, 0.014, 0.7692], ["H", "2i", 0.4828, 0.5738, 0.4051], ["O", "2i", 0.222, 0.7787, 0.5302], ["Cl", "2i", 0.1744, 0.809, 0.9382]], "relaxed_in": "r²SCAN+rVV10", "starting_structure": "a measured one from the Crystallography Open Database"}, "ground_state": {"method": "r²SCAN+rVV10", "program": "dft", "energy_above_hull_meV_per_atom": 209, "band_gap_eV": 2.31, "magnetic_order": "none"}, "notes_on_the_results": {"notes": ["With 2% less and more volume (steps of 0.02 in ln V), and the shape and atoms relaxed, the pressure changes by +0.26 and −0.22 GPa, which is a bulk modulus of 12.0 GPa. Each 1% of volume changes a by 0.23%, b by 0.50% and c by 0.23%, and the angles too.", "The r²SCAN+rVV10 gap changes by −40 meV when squeezed and by +37 meV when stretched, so dE/d ln V is 1.93 eV and dE/dP is −161.2 meV per GPa.", "The gap stays direct, so the least direct gap has nearly the same slope."]}, "run_times": {"this_property": ["r²SCAN+rVV10 relaxation in a fixed cell, 11 runs (56 atoms, 80 k-points): from 30 s (1 step) to 2.5 min (11 steps) on 16 vCPUs (Intel Xeon), summing to 16 min.", "r²SCAN+rVV10 single point with band energies, 3 runs (56 atoms, 18 k-points): from 27 s to 37 s (both of those: bands at 63 k-points) on 16 vCPUs (Intel Xeon), summing to 92 s.", "Together these used 4.7 vCPU-hours."]}}